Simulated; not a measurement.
{"formula": "CaLaNpO6", "space_group": "P-31c", "property": "orbital make-up of the electronic states", "method": {"name": "r²SCAN, with Löwdin's projections of the states", "program": "our DFT code", "known_error": "In our tests on 61 crystals, our DFT code and VASP agreed within 0.05 eV on a centre and 1 point on a share nine times in ten, but another choice of orbitals often changes a share by 10 to 60% of itself, and typically moves a centre by 0.1 eV, or by 0.3 for an early metal's d and 0.7 for a metal's p."}, "notes": ["Our DFT code projects the states on free atoms' orbitals, made orthogonal by Löwdin's method, and our own script averages over energy, so counts and shares are approximate.", "A shell's centre is the mean energy of the middle 80% of its filled states, over all its element's atoms, and its marks are the means around their 10% and 90% points. Its count includes its share of the bonds, so a formally empty shell has one too.", "What a shell has below the lowest energy that is counted, as in the 2s bands of N, O and F, is left out, so its count can be short.", "Energies are from the valence-band top, and states are counted down to −12 eV. A shell may have gaps between its marks, so its centre is a mean and needn't be a level. Weight in a distant band can pull a mark far out, and the centre too.", "In reality the 5f states of Np are much changed by spin–orbit coupling and by correlation, which are left out, so their figures are only a rough guide.", "The shares of the highest filled and the lowest empty state are means over any states that are degenerate with them. Those within 0.3 eV can differ, since a flatter band nearby can outweigh that state.", "The rest of the states lies in shells that aren't named, such as most elements' outer s, or in no orbital, as between the atoms. Most metals' empty p shells aren't projected on, so their neighbours' counts and shares take in part of that weight.", "The empty d shell of Ca is projected on for the shares, and not for the counts.", "The d shells of Ca, La and Np are wide enough to take in part of the neighbours' states, so their weight in the filled states can be too high.", "The f shell of La is empty in the free atom, so its count is mixed in from other states, and its weight in the filled states depends much on the projection.", "The remaining notes are on the crystal's structure and ground state.", "Where empty 5f levels set the gap, that in r²SCAN can be far narrower than a hybrid functional's, and we haven't tested it against measurement.", "With spin–orbit coupling a gap in r²SCAN is usually too narrow, so it needn't be nearer the real one than the gap without."], "values": {"filled_shells": {"La 5d": {"electrons_per_atom": 1.0, "centre_eV": -2.43, "lower_mark_eV": -3.5, "upper_mark_eV": -0.6}, "La 4f": {"electrons_per_atom": 0.2, "centre_eV": -1.45, "lower_mark_eV": -2.9, "upper_mark_eV": -0.4}, "Np 6d": {"electrons_per_atom": 1.7, "centre_eV": -3.16, "lower_mark_eV": -3.5, "upper_mark_eV": -2.4}, "Np 5f": {"electrons_per_atom": 3.5, "centre_eV": -1.96, "lower_mark_eV": -2.7, "upper_mark_eV": -0.5}, "O 2p": {"electrons_per_atom": 4.6, "centre_eV": -1.89, "lower_mark_eV": -3.4, "upper_mark_eV": -0.4}}, "shares_within_0.3_eV_of_the_valence_band_top_percent": {"O 2p": 82, "Np 5f": 7, "La 5d": 1, "Ca 3d": 1, "La 4f": 1, "the rest": 8}, "shares_within_0.3_eV_of_the_conduction_band_bottom_percent": {"Np 5f": 99, "O 2p": 1}, "shares_of_the_highest_filled_state_percent": {"O 2p": 92, "Np 5f": 2, "the rest": 6}, "shares_of_the_lowest_empty_state_percent": {"Np 5f": 99}}, "structure": {"cell": {"a": 5.78, "c": 9.768}, "sites": [["Ca", "2c", "1/3", "2/3", 0.25], ["La", "2b", 0, 0, 0], ["Np", "2d", "2/3", "1/3", 0.25], ["O", "12i", 0.0403, 0.3744, 0.638]], "relaxed_in": "r²SCAN", "starting_structure": "a calculated one from the Alexandria database"}, "ground_state": {"method": "r²SCAN", "program": "our DFT code", "energy_above_hull_meV_per_atom": 74, "magnetic_order": "none"}, "run_times": {"this_property": ["Our DFT code, r²SCAN single point with density of states, 2 runs (18 atoms, 75 k-points, 726-point k-mesh for the density of states): 17 to 25 s each on 16 vCPUs (Intel Xeon).", "Of these, the runs added for the analysis of the shells (methods run: r²SCAN) used 6.7 vCPU-minutes.", "Of these, the runs added for the analysis of the band edges (methods run: r²SCAN) used 4.5 vCPU-minutes.", "A calculation may also rest on runs that weren't added for it."]}}